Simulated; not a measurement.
{"formula": "MoCr3Pd12", "space_group": "P4/mmm", "property": "magnetic ground state among collinear orders", "method": {"name": "r²SCAN", "program": "dft", "known_error": "On metals of V to Ni other than oxides and halides in our tests, it told rightly whether a magnet has a net moment or is an antiferromagnet in 82 of 96, made strong magnets' net moments 14% too large on average, and gave moments to 13 of 22 that have no magnetic order. Its competing phases and elements may have used any of our builds. Put on one zero, their energies agreed within 0.13 meV per atom in nine of ten, but about one magnetic run in fifty ended in another state."}, "notes": ["The moments are spins alone, and a site's is that within a sphere whose radius is about 0.4 of its atom's shortest bond.", "A label such as Cr1 counts that element's sites, in the structure's order.", "r²SCAN puts the magnetic metals Cr, Fe and Co too low in energy beside many of their compounds, so one that has been made can seem unstable, most of all where that element is among its competing phases.", "Plain r²SCAN's moments in the antiferromagnetic metals that we tested were about right where the measured ones are large, but 1 to 2 μB too high where those are about 2 μB or less. Plain r²SCAN also gives moments, small or large, to many metals that have no magnetic order."], "caution": "Some of these results are doubtful; see the notes after them.", "structure": {"cell": {"a": 3.895, "c": 15.644}, "sites": [["Mo", "1a", 0, 0, 0], ["Cr", "1b", 0, 0, 0.5], ["Cr", "2g", 0, 0, 0.2534], ["Pd", "1c", 0.5, 0.5, 0], ["Pd", "1d", 0.5, 0.5, 0.5], ["Pd", "2h", 0.5, 0.5, 0.2492], ["Pd", "4i", 0, 0.5, 0.1222], ["Pd", "4i", 0, 0.5, 0.3755]], "relaxed_in": "r²SCAN", "starting_structure": "a calculated one from the Alexandria database"}, "values": {"magnetic_order": "antiferromagnetic", "kind_of_order_is_decided_in_this_method": true, "net_moment_μB_per_formula_unit": 0.0, "site_moments_μB": {"Mo": [0.92, -0.92], "Cr1": [3.4, -3.4], "Cr2": [3.48, -3.48]}, "list_of_orders": [{"order": "the ground state's order (spins opposed in all of the Cr1–Cr2 pairs at 3.85 Å, all of the Cr1–Cr1 pairs at 3.89 Å and none of the Cr2–Cr2 pairs at 7.93 Å)", "energy_meV_per_magnetic_atom": -92}, {"order": "spins opposed in all of the Cr1–Cr2 pairs at 3.85 Å, all of the Cr1–Cr1 pairs at 3.89 Å and all of the Cr2–Cr2 pairs at 7.93 Å", "energy_meV_per_magnetic_atom": -80}, {"order": "spins opposed in half of the Cr1–Cr2 pairs at 3.85 Å, none of the Cr1–Cr1 pairs at 3.89 Å and all of the Cr2–Cr2 pairs at 7.93 Å", "energy_meV_per_magnetic_atom": -3.4}, {"order": "parallel spins", "energy_meV_per_magnetic_atom": 0}]}, "ground_state": {"method": "r²SCAN", "program": "dft", "energy_above_hull_meV_per_atom": 15}, "notes_on_the_results": {"notes": ["By their coarse meshes of k-points, the list's energies can be several meV off.", "Spins are opposed in all of the Cr1–Cr2 pairs at 3.86 Å and in all of the Cr1–Cr1 pairs at 3.89 Å.", "This is the lowest state found from 14 collinear starts. The list's distances and energies, per Cr, are from rougher runs with fewer k-points, on the structure relaxed from parallel spins. With the two compared states relaxed and with the full k-points, this state lies 91 meV per Cr below parallel spins. The list leaves out further states, from +5.2 up."]}}